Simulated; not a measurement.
{"formula": "ScF3", "space_group": "Pm-3m", "property": "point defect", "of": {"defect": "interstitial Sc"}, "method": {"name": "r²SCAN supercell at one k-point, searched from several starting structures in PBEsol, corrected for its size, and set against HSE06's band edges", "program": "VASP 6.6.1, with our DFT code for the band edges and the permittivity, our DFT code for the search for higher spins, and pydefect 0.10.1 for the correction"}, "notes": ["Charges from +3 to −1 were calculated, in a supercell of 48 atoms whose images lie 9.9 Å apart. There, at one mean-value k-point, away from Γ, VASP relaxed twelve defect structures with PBEsol, and then, with r²SCAN, the best at each charge that the defect held. A relaxation stops, often at its first step in the second functional, once it is predicted to gain under 4 meV more in the first or 8 meV in the second, and that gain is counted. One that runs out of steps may have up to 50 meV left. The size correction (after Kumagai and Oba) uses a static permittivity of 7.4.", "Where Sc has a partly filled d or f shell, its levels are less sure, since r²SCAN misplaces such a shell.", "The remaining notes are on the crystal's structure and ground state.", "The gap of a halide in r²SCAN is typically 25 to 35% too narrow, by our tests."], "caution": "Some of these results are doubtful; see the notes after them.", "structure": {"cell": {"a": 4.03}, "sites": [["Sc", "1a", 0, 0, 0], ["F", "3d", 0.5, 0, 0]], "relaxed_in": "r²SCAN", "starting_structure": "a calculated one from the Materials Project"}, "values": {"host_band_gap_eV": 8.8, "stable_charges": null, "transition_levels": [{"charges": "+3/+2", "above_valence_band_eV": 6.1, "below_conduction_band_eV": 2.7}, {"charges": "+2/+1", "above_valence_band_eV": null, "below_conduction_band_eV": null}, {"charges": "+1/0", "above_valence_band_eV": null, "below_conduction_band_eV": null}], "formation_energy_with_fermi_level_at_valence_band_top_eV": {"+3": -18.73, "+2": -12.63, "+1": null, "0": 2.56}, "formation_energy_with_fermi_level_in_mid_gap_eV": -5.53, "growth_for_these_energies": {"favours_the_defect": "most", "chemical_potentials_from_elements_at_0_K_eV": {"Sc": 0.0}, "in_equilibrium_with": ["elemental Sc"]}, "opposite_growth": {"chemical_potentials_from_elements_at_0_K_eV": {"Sc": -13.75}, "in_equilibrium_with": ["F₂ gas at 1000 K and 1 bar"], "adds_to_formation_energy_eV": 13.75}, "unpaired_electrons": {"+3": 0, "+2": 1, "+1": null, "0": 1}, "capture_of_a_carrier": {"charge_before": 2, "captures": "hole", "zero_phonon_line_eV": 6.1, "relaxation_energy_eV": 2.02, "mean_phonon_energy_meV": 42, "huang_rhys_factor": null, "classical_barrier_to_nonradiative_capture_eV": 2.07, "emission_peak_if_radiative_eV": 4.08, "emission_width_at_300_K_eV": 0.84}}, "ground_state": {"method": "r²SCAN", "program": "our DFT code", "energy_above_hull_meV_per_atom": 0, "magnetic_order": "none"}, "notes_on_the_results": {"notes": ["Aligned by the mean electrostatic potential, HSE06's valence-band top lies 1.04 eV below r²SCAN's, and its conduction-band bottom 0.73 eV above r²SCAN's, whose gap is 7.03 eV with the supercell's settings. Unless it is said below, a deep level stays put while those edges move, so its depth changes by that edge's shift.", "At a charge of +3, it has 8 F at 2.15 to 2.34 Å, and 3 F atoms have moved 0.8 to 0.9 Å towards it. At a charge of +2, with one unpaired electron and 92% of the atoms' spin on one Sc, it has 8 F at 2.34 to 2.51 Å. At a charge of 0, with one unpaired electron and 43% of the atoms' spin on one Sc, it has 5 F at 2.20 to 2.29 Å, and one F atom has moved 1.4 Å away from it. At a charge of −1, it has 5 F at 2.18 to 2.29 Å, and one F atom has moved 1.4 Å away from it.", "Where a closed shell's last filled and first empty orbitals lay close in energy and were at least partly localised, our DFT code relaxed it in r²SCAN both without spin and as a triplet. For the charge of +1, where they lay 0.16 eV apart, the triplet lies 0.27 eV higher than the closed shell once the spread carriers have moved with the band edges (0.45 eV lower before). So the spin at +1 is unsure in r²SCAN. For the charge of −1, where they lay 0.10 eV apart, the triplet lies 0.55 eV higher than the closed shell once the spread carriers have moved with the band edges (0.17 eV lower before). So the spin at −1 is unsure in r²SCAN. No state with opposed spins and no net moment was sought.", "For the charge of +1 the higher spin is passed over only for how its spread carriers are counted. With the true, wider gap the defect might hold them otherwise than in r²SCAN, and that spin might then be the lower. So the energy at a charge of +1 turns on that, and isn't settled.", "At a charge of +2 the defect can capture a hole from the valence-band top, which frees 6.10 eV. The atoms then move, by 10.4 amu^½ Å in mass-weighted distance, and give 2.02 eV to phonons, so the emission peaks at 4.08 eV. Of that relaxation, 0.72 eV is the correction for the cell's size, mostly for the ions' polarisation beyond it. The motion and its forces are only those within the cell. By the forces that set off that motion, the phonons' mean energy is 42 meV, and so the Huang–Rhys factor is 48. That makes the band 0.69 eV wide at half its height in the cold, and 0.84 eV at 300 K. The two states' parabolas cross 2.1 eV up, which is the classical barrier to capture without light. Any error in HSE06's gap passes into these energies. Stiff modes rule the phonons' mean energy, and far softer ones the atoms' motion, so that Huang–Rhys factor can't be trusted. The hole is taken from its band's edge, though by this method it first traps itself in this crystal, by 1.77 eV, which would lower the zero-phonon line by as much. In our tests in GaN, this method's emission peaks were 0.15 to 0.9 eV too low.", "At a charge of −1, but for the move of the conduction-band bottom to HSE06's, electrons are bound hardly more deeply than in the perfect crystal, if at all, and may lie on the host. So that charge isn't counted. The closed shell at a charge of +1 came out unstable beside a stable open one, from whose structure it wasn't started. So a lower form or spin of it may have been missed, and its energy and levels aren't settled. Whether a charge more negative than 0 is stable isn't known, since that turns on an energy that this method can't give.", "These numbers aren't settled, and are only for information. The charges that came out stable are +3, +2, 0 and −1. With the Fermi level at the valence-band top, the formation energy came out at −4.51 eV at a charge of +1 and 11.04 eV at −1. Counted from the valence-band top, the runs put the level (+2/0) at 7.59 eV and the level (0/−1) at 8.49 eV.", "F₂ is taken as no richer than at 1000 K and 1 bar, and all else is at 0 K. With the Fermi level less than 6.31 eV above the valence-band top its energy is below zero, so it would form until it had pushed the Fermi level back.", "The size correction reaches 2.9 eV, so the energy at a charge of +3 is less sure. Its structure at a charge of +1 isn't described here, and may differ by bonds that are broken or made. Each charge's spin was chosen at a k-point that splits degenerate levels, and in PBEsol unless another came close there or a triplet was run as above, so a higher one may be the true one. Only the nearest neighbours are listed, so longer bonds may be left out. HSE06 often makes so wide a gap too narrow, by a few tenths of an eV or, in the widest, by over 2 eV, so levels may lie further from one edge or both than is given, and one just inside the true gap may be missed. The edges' error also passes into the formation energies of charged states, and of those with a shallow or localised carrier.", "The remaining notes are on the crystal's structure and ground state.", "The crystal's relaxation began in space group R32 with 4 atoms in the primitive cell, and ended within 0.03 Å of the higher symmetry of space group Pm-3m."], "on_the_method": {"known_error": "This sort of defect wasn't checked systematically, but donors' levels deeper than 0.1 eV were 0.4 eV from measured ones on average, and anion vacancies' 0.6 eV; formation energies were 0.5 eV off for Schottky and Frenkel pairs, nearly all in halides, and a like calculation of neutral oxygen vacancies was 0.8 eV off."}}, "run_times": {"this_property": ["Our DFT code, r²SCAN single point (4 atoms, 128 k-points): 5 s on 4 vCPUs (AMD EPYC).", "Our DFT code, HSE06 single point with band energies (4 atoms, 5×5×5 k-mesh, bands at 1 k-point): 17 s on 16 vCPUs (AMD EPYC).", "Our DFT code, r²SCAN single point with band energies (4 atoms, 7×7×7 k-mesh, bands at 4 k-points): 3 s on 4 vCPUs (AMD EPYC).", "Our DFT code, r²SCAN DFPT Γ-point phonons, permittivity and Born charges with their ground state (4 atoms, 128 k-points, further k-points of its own for the field's response): 9 s on 4 vCPUs (AMD EPYC).", "pydefect, finite-size charge corrections, 17 runs: 2 to 3 s each on 4 vCPUs (AMD EPYC), summing to 47 s.", "Our DFT code, r²SCAN relaxation of a supercell's atoms, to compare its spins, 4 runs (49 atoms, 1 k-point): from 86 s (2 steps) to 6.4 min (spin-polarised, 4 steps) on 4 vCPUs (Intel Xeon), summing to 16 min.", "Its runs, timed or not, include those on the perfect crystal, and any on an element, but not those behind its hull of competing phases."]}}